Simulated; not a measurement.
{"formula": "InGaO3", "space_group": "P6_3/mmc", "property": "relaxed structure and ground state", "method": {"name": "PBEsol", "program": "dft", "in_general": "The crystal is relaxed with density functional theory in a plane-wave PAW code, using PBEsol, a GGA functional, with spin. DFT starts from a learned potential's guess (PET-MAD or PET-OMat) where that lies near the starting structure, and from the starting structure too where the guess goes far. A few collinear magnetic orders are tried wherever a moment survives, and the relaxation keeps the starting symmetry unless such an order lowers it. All this is at 0 K, for perfectly ordered crystals, without zero-point energy, spin–orbit coupling, a Hubbard U or long-range dispersion forces."}, "values": {"volume_Å3_per_atom": 11.55, "density_g_per_cm3": 6.69, "formation_energy_eV_per_atom": -1.793, "band_gap_eV": 1.51, "least_direct_gap_eV": 1.76, "magnetic_order": "none"}, "structure": {"cell": {"a": 3.326, "c": 12.05}, "sites": [["In", "2a", 0, 0, 0], ["Ga", "2c", "1/3", "2/3", 0.25], ["O", "2b", 0, 0, 0.25], ["O", "4f", "1/3", "2/3", 0.0872]], "relaxed_in": "PBEsol", "starting_structure": "a measured one from the Crystallography Open Database", "before_relaxation": {"space_group": "P6_3/mmc", "cell": {"a": 3.31, "c": 12.039}, "sites": [["In", "2a", 0, 0, 0], ["Ga", "2c", "1/3", "2/3", 0.25], ["O", "2b", 0, 0, 0.25], ["O", "4f", "1/3", "2/3", 0.0861]]}}, "measured": ["Measured at an unlisted temperature: a = 3.310 Å and c = 12.039 Å (Shannon and Prewitt, Journal of Inorganic and Nuclear Chemistry 30, 1389, 1968; COD 4031807). The relaxed volume is 1.1% larger. In the measured cell, the relaxed fractional coordinates put every atom within 0.02 Å of its measured place."], "notes_on_the_results": {"notes": ["Relaxed InGaO₃: space group P6_3/mmc, 10 atoms in the primitive cell, 11.55 Å³ per atom, 6.69 g/cm³", "Neighbours: In has 6 O at 2.19 Å [InO₆ octahedron, angles 81 to 99°]. Ga has 5 O (3 at 1.92 and 2 at 1.96 Å) [GaO₅ trigonal bipyramid]. O1 has 3 Ga at 1.92 Å. O2 has 1 Ga at 1.96 Å and 3 In at 2.19 Å. The shortest In–In distance is 3.33 Å, Ga–Ga 3.33 Å and In–Ga 3.57 Å.", "Formation energy: −1.793 eV per atom, from tetragonal In (space group I4/mmm), α-Ga (space group Cmce) and O₂ molecules.", "Magnetism: no moments survive from a start with parallel spins.", "Band gap (PBEsol): 1.51 eV, indirect, from a point near k = (0.26, 0, 0) to Γ. The least direct gap is 1.76 eV, at Γ. Here k is in the reciprocal axes of the conventional cell."]}, "run_times": {"this_calculation": ["PBEsol single point, 2 runs (10 atoms): 5 s (363 k-points) and 6 s (98 k-points, spin-polarised) on 4 vCPUs (AMD EPYC).", "PBEsol relaxation (10 atoms, 98 k-points, 5 steps): 6 s on 4 vCPUs (AMD EPYC).", "PBEsol single point with band energies, 2 runs (10 atoms, 98 k-points): 3 s (bands at 11 k-points) and 6 s (bands at 70 k-points) on 4 vCPUs (AMD EPYC).", "Together these used 1.7 vCPU-minutes."]}}